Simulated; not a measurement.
{"formula": "V3PtB4", "space_group": "Pmmm", "property": "magnetic moments under pressure", "method": {"name": "r²SCAN, from cells of slightly less and more volume with the shape and atoms relaxed, at 0 K", "program": "dft", "known_error": "In our tests of r²SCAN on three strongly magnetic metals, the net moment's fall with pressure was within 12% of the measured one in two of them, but three times too small in YFe₂, and in 29 crystals whose d ln m/d ln V was 1 or more, another meta-GGA found no magnetic order in half, and typically differed by a factor of two in the rest."}, "notes": ["The values leave out spin–orbit coupling."], "caution": "The crystal's structure or ground state is in some doubt; see the notes after the results.", "structure": {"cell": {"a": 2.971, "b": 3.104, "c": 8.157}, "sites": [["V", "1a", 0, 0, 0], ["V", "2s", 0.5, 0, 0.2944], ["Pt", "1g", 0, 0.5, 0.5], ["B", "2r", 0, 0.5, 0.2187], ["B", "2t", 0.5, 0.5, 0.1065]], "relaxed_in": "r²SCAN", "starting_structure": "a calculated one, made by putting other elements into a structure from the Materials Project or the Crystallography Open Database and relaxing it with the learned potential PET-OMat"}, "values": {"log_moment_slope_with_log_volume": 4.44, "hydrostatic_bulk_modulus_GPa": 271}, "ground_state": {"method": "r²SCAN", "program": "dft", "energy_above_hull_meV_per_atom": 61, "magnetic_order": "ferromagnetic"}, "notes_on_the_results": {"notes": ["With 2% less and more volume (steps of 0.02 in ln V), and the shape and atoms relaxed, in the same magnetic order, the pressure changes by +5.67 and −5.19 GPa, which is a bulk modulus of 271 GPa. Each 1% of volume changes a by 0.31%, b by 0.42% and c by 0.27%.", "The integral of the spin density's size, which is 0.19 μB per atom, changes by −8.32% when squeezed and by +9.45% when stretched, so d ln m/d ln V is 4.44. The net moment changes by −0.102 and +0.114 μB per formula unit.", "The remaining notes are on the crystal's structure and ground state.", "DFT often gives a metal weak moments that the real one lacks, so this one's may not be real."]}, "run_times": {"this_property": ["r²SCAN relaxation in a fixed cell, 8 runs (8 atoms, 1,170 k-points, spin-polarised): from 15 s to 25 s (both of those: 4 steps) on 16 vCPUs (AMD EPYC), summing to 2.7 min."]}}